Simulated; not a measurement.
{"formula": "ScMgIrPt", "space_group": "F-43m", "property": "Mössbauer parameters", "of": {"nucleus": "193Ir"}, "method": {"name": "r²SCAN", "program": "dft", "known_error": "In our tests its isomer shifts missed 7 measured ones by 0.12 mm/s on average, of a range of 2.5, but none was in an alloy."}, "notes": ["The parameters are for atoms at rest. They are calculated with harder PAW data than usual. Velocities are for the γ ray of 73 keV.", "The isomer shift is against Ir metal, from the density at the nucleus by a straight line that is fitted to the measured shifts of 7 sites. So few sites make the known error itself unsure, and five of them are complex ions, which we calculated in salts of our own choice.", "The values leave out spin–orbit coupling."], "structure": {"cell": {"a": 6.353}, "sites": [["Sc", "4a", 0, 0, 0], ["Mg", "4b", 0.5, 0.5, 0.5], ["Ir", "4c", 0.25, 0.25, 0.25], ["Pt", "4d", 0.75, 0.75, 0.75]], "relaxed_in": "r²SCAN", "starting_structure": "a calculated one from the Alexandria database"}, "values": {"sites": {"Ir": {"isomer_shift_mm_per_s": 0.54, "quadrupole_splitting_mm_per_s": 0}}}, "ground_state": {"method": "r²SCAN", "program": "dft", "energy_above_hull_meV_per_atom": 59, "magnetic_order": "none"}, "notes_on_the_results": {"notes": ["By Löwdin's projections, Ir's d orbitals hold 8.37 electrons. These counts move charge from anions to cations, so they compare only between sites with like neighbours, and to about 0.03 electron.", "The remaining notes are on the crystal's structure and ground state.", "Spin–orbit coupling takes the ground state's density of states at the Fermi level from 0.26 to 0.19 per eV per atom."]}, "run_times": {"this_property": ["r²SCAN single point with electric field gradients, 2 runs (4 atoms, 800 eV cutoff): 68 s (25×25×25 k-mesh) and 83 s (18×18×18 k-mesh) on 4 vCPUs (Intel Xeon).", "r²SCAN single point (4 atoms, 15×15×15 k-mesh): 28 s on 4 vCPUs (Intel Xeon).", "Together these used 12 vCPU-minutes."]}}